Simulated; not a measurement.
{"material": "rutile TiO₂ with 1 Al for Ti and 1 F for O in 8 formula units, in the lowest arrangement found, stress-free", "wanted": "its permittivity, soft modes and gap, as a capacitor's dielectric", "series": ["rutile TiO₂ with 1 Al for Ti in 8 formula units, made neutral, in the lowest arrangement found, stress-free: what makes it neutral changes", "rutile TiO₂ with n times 1 Al for Ti and 1 F for O, in the lowest arrangement found, stress-free: the share changes", "rutile TiO₂ with 1 M for Ti and 1 F for O in 8 formula units, in the lowest arrangement found, stress-free: M changes"], "method": "Plane-wave PAW DFT in VASP 6.6.1 (a patched build, r10), at 0 K and without spin, in a neutral periodic cell, Ti₇AlO₁₅F. It has a cutoff of 600 eV, mostly the GW potentials, a correction for Pulay stress, and 16 k-points, moved a quarter of a step off Γ. The learned potential PET-MAD relaxed all 5 distinct arrangements of the added and missing atoms. It then searched for distortions from 184 shaken starts, and PBEsol relaxed its lowest 4 minima and went on from the lowest. The arrangements had two searches, of which the second and longer favoured symmetric ones, and replaced the first only if PBEsol put it 3 meV per formula unit lower. Each functional relaxed the atoms and the lattice itself, and went on downhill wherever a vibration at Γ was unstable, alone or with a strain, whose stiffness was taken from the learned potential. So only distortions with this cell's period were tried. Force constants are by central differences: along all 69 directions in PBEsol, and along the soft and polar ones (11 in r²SCAN+rVV10 and 12 in the LDA) in the others, with PBEsol's between the rest. Optical permittivities and Born charges are by perturbation theory, which VASP doesn't have for meta-GGAs. So each permittivity that is labelled r²SCAN+rVV10 has that functional's structure and forces, but PBEsol's optical part and Born charges on that structure. For fields of 1 MV/cm, the atoms are relaxed at fixed strain under the field's forces on their zero-field Born charges, with the symmetry that the field leaves. Gaps are on a finer mesh through Γ. A hybrid's is for the r²SCAN+rVV10 structure, as PBEsol's gap there plus the hybrid's change from it on a coarse mesh. The dielectric-dependent hybrid is PBE0 with its share of exact exchange set to 1 over PBEsol's mean optical permittivity there.", "definitions": "Permittivities are relative and at fixed strain, for one domain with classical ions at 0 K, and have no part from moving walls, hopping defects or carriers. a, b and c are the conventional axes of the ideal rutile structure, as this cell deforms them. Where it shears them, values along a, b and c are along the three perpendicular directions that lie nearest to them. A mean is a third of the trace. A numerical range is for every force constant being 0.1 eV/Å² stiffer or softer, and a permittivity is given as over a value where a direction that carries a dipole is too flat to resolve. The permittivity between two fields is the change in electric displacement over the change in field, each applied to the relaxed cell. An axis's soft mode is the lowest transverse vibration that gives at least a tenth of the ions' permittivity along it, or else the one that gives most. Where several give about a tenth, a slight change in the forces can change which that is. A negative frequency is an imaginary one. A polar distortion is one that allows a polarisation which the ions on their ideal sites wouldn't, and may be only a dopant's off-centring. Shifts are from the nearest ideal sites, less the anions' mean shift. Their polarisation has no part from the electrons, and includes that of the atoms that move around a dopant or vacancy, which isn't ferroelectricity. Space groups hold within 0.012 Å, and coordinations are Hoppe's effective ones. A cell's framework is the bonds of the cations on Ti's sites, up to 1.3 times each one's mean length. The cell counts as its phase while it keeps most of the ideal framework's bonds, gains few others, and keeps roughly its shape, so it may be tilted, distorted, or rebuilt around a dopant.", "known_errors": ["Against measurements, where the first method is judged by marks that were set beforehand. In these checks alone, a cell with any polar distortion counts as having a 1/ε of 0, since none of the measured crystals is ferroelectric.", "1/ε of rutile, anatase, SnO₂ and GeO₂ at room temperature, in r²SCAN+rVV10, PBEsol and the LDA: 7 values are off by a mean 27%, 31% and 21%, or with signs −23%, −31% and −19% (mark 20%). That misses.", "1/ε of rutile, titanates and BaZrO₃ under 50 K, in r²SCAN+rVV10, PBEsol and the LDA: 6 values are off by a mean 32%, 49% and 31%, or with signs −27%, −49% and −2.7% (mark 20%). That misses.", "1/ε between undoped oxides or their axes, in r²SCAN+rVV10, PBEsol and the LDA: 20 changes are off by 23%, 24% and 26% of their mean size (mark 50%); the sign is right in 20, 20 and 20 of 20 (mark 80%). That passes. Scored again afterwards, with each polar cell's own permittivity: 20 changes are off by 24%, 26% and 26% of their mean size; the sign is right in 20, 19 and 20 of 20.", "1/ε with doping or alloying, in rutile, perovskites and MgO, where Al in rutile has only a sign, in r²SCAN+rVV10, PBEsol and the LDA: 7 changes are off by 132%, 122% and 136% of their mean size (mark 50%); the sign is right in 8, 5 and 7 of 10 (mark 80%). That misses. Scored again afterwards, with each polar cell's own permittivity: 7 changes are off by 62%, 72% and 63% of their mean size; the sign is right in 8, 6 and 7 of 10.", "SrTiO₃'s permittivity between ±1 MV/cm at room temperature, from a fit that is probably extrapolated, and which of two directions in rutile a field lowers more, in r²SCAN+rVV10, PBEsol and the LDA: 1 value is off by 39%, 54% and 17%, or with signs 39%, 54% and 17% (mark 30%); the sign is right in 1, 1 and 1 of 1 (mark 100%). That misses.", "Undoped oxides' soft modes at room temperature, in r²SCAN+rVV10, PBEsol and the LDA: 11 values are off by a mean 17%, 27% and 15%, or with signs −14%, −27% and −9% (mark 15%). That misses.", "Undoped oxides' lattice constants at room temperature, in r²SCAN+rVV10, PBEsol and the LDA: 12 values are off by a mean 0.2%, 0.3% and 1.2%, or with signs −0.2%, −0.3% and −1.2% (mark 0.5%). That passes.", "Undoped oxides' optical permittivity, which for the first method is PBEsol's on its structure, in r²SCAN+rVV10, PBEsol and the LDA: 7 values are off by a mean 15%, 16% and 15%, or with signs 15%, 16% and 15% (mark 10%). That misses.", "Undoped oxides' gaps, mostly optical ones, in HSE06, the dielectric-dependent hybrid, r²SCAN+rVV10, PBEsol and the LDA: 18 values are off by a mean 8%, 6%, 29%, 42% and 40%, or with signs −2.6%, 3.0%, −29%, −42% and −40% (mark 10%); 11 changes are off by 38%, 20%, 38%, 48% and 43% of their mean size (mark 50%); the sign is right in 10, 11, 10, 9 and 10 of 11 (mark 80%). That passes.", "Undoped rutile TiO₂ is much too soft here. Its permittivity in r²SCAN+rVV10 is about 270 along a and 440 along c, against a measured 90 and 167 at room temperature, and 115 and 251 at 4 K (Samara and Peercy). So it probably turns polar too readily with strain or dopants. In PBEsol even the stress-free crystal distorts, by its vibration at (½, ½, ¼), which the real one doesn't.", "A ferroelectric cell's permittivity is that of one frozen domain. So a dopant or strain that makes it more polar can lower it here, and yet raise it at room temperature, by bringing the Curie point nearer. No such permittivity has a check against measurements.", "A finer k-mesh moved a soft mode's force constant by up to 0.1 eV/Å² in rutile, anatase and SrTiO₃, which is about 3% of a permittivity of 100, and 30% of one of 1,000. Equivalent axes can differ by as much. Four cases were repeated whole on finer meshes, which moved their gaps by under 1%.", "In the first 63 repeats in Quantum ESPRESSO, with other potentials, PBEsol's 1/ε differed by a median 3%. Soft crystals differed more: KTaO₃'s permittivity was about 330 here and 2,500 there, and BaO's 109 and 75.", "A doped cell is one arrangement, and not an average over them. So the arrangement, and the cell's shape, can decide the sign of a change, and of a trend with the share.", "The learned potential slightly favours polar forms. Of the first 135 cells that were searched again from another seed, two ended lower, by 1 and 4 meV per formula unit. "], "doubts": ["Some of these results are doubtful; see the notes after them."], "static_permittivity_along_a_b_c": {"r²SCAN+rVV10": [77.2, 77.2, 117], "PBEsol": [83.9, 83.9, 169], "LDA": [85.3, 85.3, 114]}, "mean_static_permittivity": {"r²SCAN+rVV10": 90.6, "PBEsol": 112, "LDA": 94.9}, "principal_static_permittivities": {"r²SCAN+rVV10": [71.0, 79.6, 121], "PBEsol": [81.2, 83.5, 172], "LDA": [69.2, 94.0, 121]}, "optical_permittivity_along_a_b_c": {"PBEsol on the r²SCAN+rVV10 structure": [6.31, 6.31, 7.38], "PBEsol": [6.25, 6.25, 7.35], "LDA": [6.39, 6.39, 7.45]}, "along c (the most polarisable axis in PBEsol)": {"static_permittivity's_numerical_range": {"r²SCAN+rVV10": [113, 122], "PBEsol": [160, 179], "LDA": [110, 118]}, "permittivity_between_fields_of_±1_MV_per_cm": {"r²SCAN+rVV10": 111, "PBEsol": 144, "LDA": 108}, "polarisation_gained_in_each_field_uC_per_cm2": {"r²SCAN+rVV10": [9.15, 10.32], "PBEsol": [11.82, 13.52], "LDA": [9.15, 9.83]}, "energy_stored_in_each_field_J_per_cm3": {"r²SCAN+rVV10": [4.33, 5.07], "PBEsol": [5.36, 6.32], "LDA": [4.38, 4.83]}}, "soft_mode_along_a_b_c_per_cm": {"r²SCAN+rVV10": [99, 99, 119], "PBEsol": [91, 91, 91], "LDA": [67, 67, 122]}, "its_share_of_the_ions'_permittivity": {"r²SCAN+rVV10": [0.14, 0.14, 0.64], "PBEsol": [0.12, 0.12, 0.12], "LDA": [0.18, 0.18, 0.62]}, "the_cell's_lowest_and_highest_optical_vibration_per_cm": {"PBEsol": [63, 810]}, "gap_eV": {"r²SCAN+rVV10": 2.43, "PBEsol": 2.07, "LDA": 2.04, "HSE06": 3.65, "dielectric-dependent hybrid": 3.45}, "dielectric-dependent_hybrid's_share_of_exact_exchange": 0.15, "space_group": {"r²SCAN+rVV10": "Cm, whose arrangement is itself polar", "PBEsol": "Cm, whose arrangement is itself polar", "LDA": "Cm, whose arrangement is itself polar"}, "a_b_c_A": {"r²SCAN+rVV10": [4.571, 4.571, 2.943], "PBEsol": [4.583, 4.583, 2.935], "LDA": [4.537, 4.537, 2.914]}, "angles_deg": {"r²SCAN+rVV10": [90.0, 90.0, 89.1], "PBEsol": [89.9, 89.9, 89.0], "LDA": [89.9, 89.9, 89.2]}, "volume_per_formula_unit_A3": {"r²SCAN+rVV10": 30.74, "PBEsol": 30.81, "LDA": 30.0}, "mean_polar_shift_of_Ti_along_a_b_c_A": {"r²SCAN+rVV10": [-0.013, -0.013, -0.052], "PBEsol": [-0.015, -0.015, -0.057], "LDA": [-0.007, -0.007, -0.052]}, "polarisation_of_the_ions'_shifts_by_formal_charges_uC_per_cm2": {"r²SCAN+rVV10": 9.2, "PBEsol": 10.3, "LDA": 9.0}, "what_explains_them_in_r²SCAN+rVV10": {"by_element": {"Al": {"mean_bond_A": 1.902, "shortest_bond_A": 1.882, "coordination": 6.0, "largest_shift_A": 0.03, "mean_PBEsol_born_charge_along_a_b_c_e": [3.59, 3.59, 3.85]}, "Ti": {"mean_bond_A": 1.94, "shortest_bond_A": 1.793, "coordination": 5.7, "largest_shift_A": 0.22, "mean_PBEsol_born_charge_along_a_b_c_e": [5.77, 5.77, 6.9]}, "O": {"largest_shift_A": 0.08, "mean_PBEsol_born_charge_along_a_b_c_e": [-2.83, -2.83, -3.37]}, "F": {"largest_shift_A": 0.09, "mean_PBEsol_born_charge_along_a_b_c_e": [-1.57, -1.57, -1.69]}}, "framework's_bonds": {"ideal": 48, "lost": 0, "new": 0}, "valence_edge": {"over_the_mean_potential_at_the_oxygen_cores_eV": 122.7, "elements'_shares": {"O": 0.96}}, "conduction_edge": {"over_the_mean_potential_at_the_oxygen_cores_eV": 125.14, "elements'_shares": {"Ti": 0.93, "O": 0.06}}}, "changes": {"from": "rutile TiO₂, stress-free", "1000 over the mean static permittivity": {"r²SCAN+rVV10": 7.9, "PBEsol": 6.8, "LDA": 6.4, "methods_agree_on_the_sign": "yes"}, "the permittivity between fields of ±1 MV/cm along the most polarisable axis": {"r²SCAN+rVV10": -193.0, "PBEsol": -271.0, "LDA": -164.0, "methods_agree_on_the_sign": "yes"}, "the gap, in eV": {"r²SCAN+rVV10": 0.22, "PBEsol": 0.2, "LDA": 0.2, "HSE06": 0.25, "dielectric-dependent hybrid": 0.45, "methods_agree_on_the_sign": "yes"}}, "r²SCAN+rVV10_structure": {"cell_A": [[4.605, 4.605, 0.004], [4.536, -4.536, 0.0], [-4.573, -0.037, -5.888]], "fractional_positions": {"Al": "0.3706 0.8718 0.7436", "Ti": "0.1200 0.6337 0.2675; 0.8899 0.3848 0.7696; 0.2396 0.2509 0.5017; 0.6215 0.1357 0.2714; 0.0334 0.9984 0.9969; 0.7348 0.7486 0.4971; 0.4953 0.4955 0.9910", "O": "0.3755 0.1744 0.7478; 0.3755 0.5734 0.7478; 0.0571 0.7525 0.5050; 0.4463 0.7525 0.5050; 0.1216 0.3168 0.2447; 0.1216 0.9280 0.2447; 0.1980 0.5003 0.0006; 0.8754 0.0708 0.7501; 0.8754 0.6793 0.7501; 0.5520 0.2493 0.4986; 0.9432 0.2492 0.4983; 0.6256 0.4260 0.2472; 0.3113 0.9954 0.9909; 0.6256 0.8213 0.2472; 0.8054 0.5004 0.0008", "F": "0.6855 0.9910 0.9821"}}, "notes_on_the_results": {"doubts": ["In PBEsol the cell is polar, so its permittivity may be a frozen ferroelectric's, and far from that at room temperature."]}, "run_times": ["a search with the learned potential PET-MAD, 4 runs (24 atoms): 75 to 152 s each on 16 vCPUs (AMD EPYC).", "a search with the learned potential PET-MAD, 4 runs (24 atoms): 138 to 161 s each on 32 vCPUs (AMD EPYC).", "PBEsol relaxation in VASP, 16 runs (24 atoms): 73 to 398 s each on 16 vCPUs (AMD EPYC, Intel Xeon).", "PBEsol forces on displaced atoms in VASP, 12 runs (24 atoms): 767 to 1,649 s each on 16 vCPUs (AMD EPYC, Intel Xeon).", "r²SCAN+rVV10 relaxation in VASP, 4 runs (24 atoms): 230 to 1,026 s each on 16 vCPUs (AMD EPYC).", "PBEsol permittivity and Born charges by perturbation theory in VASP, 3 runs (24 atoms): 536 to 1,192 s each on 16 vCPUs (AMD EPYC).", "r²SCAN+rVV10 forces on displaced atoms in VASP, 6 runs (24 atoms): 639 to 1,121 s each on 16 vCPUs (AMD EPYC, Intel Xeon).", "r²SCAN+rVV10 relaxation under constant forces in VASP, 2 runs (24 atoms): 936 to 1,318 s each on 16 vCPUs (AMD EPYC).", "r²SCAN+rVV10 levels on a fine mesh in VASP (24 atoms): 395 s on 16 vCPUs (Intel Xeon).", "PBEsol relaxation under constant forces in VASP, 2 runs (24 atoms): 450 to 482 s each on 16 vCPUs (AMD EPYC).", "PBEsol levels on a fine mesh in VASP, 5 runs (24 atoms): 202 to 286 s each on 16 vCPUs (AMD EPYC, Intel Xeon).", "LDA relaxation in VASP, 4 runs (24 atoms): 52 to 398 s each on 16 vCPUs (AMD EPYC).", "LDA forces on displaced atoms in VASP, 8 runs (24 atoms): 93 to 648 s each on 16 vCPUs (AMD EPYC, Intel Xeon).", "LDA permittivity and Born charges by perturbation theory in VASP (24 atoms): 970 s on 16 vCPUs (AMD EPYC).", "LDA relaxation under constant forces in VASP, 2 runs (24 atoms): 222 to 236 s each on 16 vCPUs (AMD EPYC).", "LDA levels on a fine mesh in VASP (24 atoms): 178 s on 16 vCPUs (Intel Xeon).", "HSE06 single point in VASP, 4 runs (24 atoms): 399 to 1,125 s each on 32 vCPUs (AMD EPYC, Intel Xeon).", "dielectric-dependent hybrid single point in VASP (24 atoms): 534 s on 32 vCPUs (AMD EPYC)."]}